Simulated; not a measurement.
{"material": "amorphous Si₆₅H₁₄N₁₁O₁₀ at 2.040 g/cm³", "family": "covalent amorphous films", "design": {"base": "Si", "second": "N", "second_percent": 11, "third": "O", "third_percent": 10, "fourth": "H", "fourth_percent": 14, "packing": 85}, "nominal_atomic_percent": {"H": 14.0, "N": 11.0, "O": 10.0, "Si": 65.0}, "method": "One cell of this glass, which learned potentials quenched from the melt and DFT then relaxed. One cell's values scatter about the glass's. Springs hindered gas molecules from forming while it was hot, and O from bonding to C or H. The density is an input. So fast a quench leaves far more dangling bonds than a real film has, and the composition may really crystallise or unmix. VASP then calculated the cells in r²SCAN+rVV10 at one k-point, without spin. A cell counts as relaxed if no force is over 0.15 eV/Å. A learned potential proposes how the ions follow a strain or a field, and directions in which it slides are pinned. That can leave one cell's modulus a fifth too high. The moduli are Voigt's averages, an upper bound. Neighbours are counted within 0.4 Å of the sum of their covalent radii but not across four-membered rings, and their means are over the atoms other than hydrogen. The mean bond length averages each kind of bond's median, and leaves out bonds to hydrogen. The formation energy is from the elements' crystals and molecules, whose runs had their own cutoff and k-meshes, with no correction. The electrons' responses are plain r²SCAN's. The spectrum is of independent electrons on a finer mesh, with the empty bands raised by HSE06's shift. The index is at 633 nm, from ε∞ in a finite field, with that spectrum's dispersion. A defect's absorption can pull a cell's index below √ε∞.", "check_against_measurements": {"summary": "Against measurements on deposited films, at their measured densities, this method's mean error, and its root-mean-square error in a change, were: Young's modulus 15% high and 31% (9 cases, and 4 with no value); index 31% high and 76% (10 cases, and 7 with no value); dielectric constant κ 4% low and 23% (13 cases, and 1 with no value). Over amorphous materials of all sorts, they were 1% high and 2% for 50 bond lengths, and 1% high and 13% for 53 coordination numbers. The index did no better than predicting no change. No formation energy or thermal conductivity was compared.", "properties": {"Young's modulus": {"bar": "missed, with an error in a change of 31%, against a bar of 22% and 143% for predicting no change", "least_change_taken_as_resolved": "37%"}, "dielectric constant κ": {"bar": "missed, with an error in a change of 23%, against a bar of 15% and 40% for predicting no change", "least_change_taken_as_resolved": "27%"}, "mean bond length": {"bar": "missed, with an error in a change of 2.7% among films, against a bar of 2% and 22% for predicting no change", "least_change_taken_as_resolved": "4%"}, "mean coordination number": {"bar": "missed, with an error in a change of 13% (15% among films), against a bar of 10% and 69% for predicting no change", "least_change_taken_as_resolved": "17%"}}, "failed": {"refractive index": "an error in a change of 76%, against a bar of 3.5% and 18% for predicting no change"}}, "atoms_in_the_cell": {"H": 16, "N": 12, "O": 11, "Si": 72}, "density_g_per_cm3": 2.04, "youngs_modulus_gpa": 71.41, "mean_coordination": 3.621, "mean_bond_length_angstrom": 2.136, "formation_energy_ev_per_atom": -0.39, "pressure_gpa": -0.896, "bulk_modulus_gpa": 44.625, "shear_modulus_gpa": 28.951, "failures": [], "structure_from_the_learned_potential": {"cubic_cell_side_angstrom": 12.47, "positions_angstrom": {"H": [[2.622, 9.673, 11.625], [7.565, 7.754, 11.832], [10.797, 0.425, 7.006], [6.01, 11.218, 11.51], [7.585, 4.739, 12.326], [6.712, 8.509, 9.494], [7.196, 0.718, 12.242], [3.158, 8.759, 8.691], [2.286, 7.295, 4.17], [10.394, 3.677, 5.402], [4.754, 7.524, 0.249], [2.56, 5.079, 8.438], [1.398, 11.612, 8.559], [11.169, 8.861, 0.686], [2.089, 7.77, 6.77], [10.976, 7.079, 8.324]], "N": [[0.861, 4.866, 11.775], [10.895, 5.294, 10.314], [10.922, 8.05, 10.715], [0.148, 3.997, 8.533], [11.408, 0.128, 4.537], [9.919, 4.756, 7.717], [10.07, 6.246, 5.039], [11.193, 6.246, 0.455], [0.523, 1.742, 6.68], [0.753, 6.609, 9.611], [0.471, 11.47, 6.149], [0.914, 7.744, 12.158]], "O": [[7.333, 4.812, 6.76], [5.59, 3.827, 10.415], [5.325, 5.497, 8.327], [4.741, 4.522, 6.031], [4.734, 4.971, 0.159], [3.183, 3.361, 11.307], [5.898, 6.878, 6.117], [7.683, 5.043, 9.35], [3.099, 6.448, 11.134], [5.736, 6.424, 10.702], [5.24, 2.329, 0.15]], "Si": [[10.627, 4.972, 6.118], [0.859, 10.604, 7.598], [5.823, 5.429, 6.79], [11.983, 0.443, 6.142], [8.599, 8.003, 2.503], [11.538, 4.893, 11.896], [1.388, 4.399, 4.826], [11.359, 7.496, 5.156], [8.354, 1.969, 8.163], [8.155, 3.628, 0.674], [10.487, 9.332, 2.92], [4.763, 3.432, 4.783], [10.479, 1.853, 9.147], [4.568, 6.391, 11.835], [6.406, 10.58, 6.945], [1.834, 2.191, 5.571], [0.2, 12.084, 11.328], [11.633, 7.791, 12.285], [1.844, 9.108, 0.308], [5.942, 9.55, 1.679], [3.687, 8.862, 1.985], [10.585, 11.194, 1.475], [1.129, 5.435, 8.363], [9.074, 10.626, 11.956], [11.029, 10.172, 8.09], [6.936, 2.856, 4.231], [8.198, 12.397, 4.17], [1.848, 3.117, 1.894], [2.096, 1.239, 3.332], [6.434, 0.945, 2.908], [4.075, 1.34, 5.754], [8.046, 10.292, 5.231], [10.391, 3.046, 0.338], [10.353, 9.606, 5.727], [9.518, 6.025, 3.391], [7.702, 1.422, 5.925], [4.71, 3.575, 11.761], [4.268, 0.281, 3.639], [10.541, 2.706, 2.655], [10.31, 0.442, 3.235], [3.482, 10.519, 3.712], [1.362, 11.444, 3.111], [2.609, 9.046, 7.336], [7.481, 9.713, 9.069], [4.332, 9.693, 5.873], [12.441, 8.074, 3.147], [0.307, 5.924, 6.265], [9.944, 9.368, 10.063], [10.942, 4.153, 9.02], [5.893, 0.438, 7.15], [7.204, 11.454, 10.639], [0.173, 2.293, 8.28], [11.476, 6.812, 9.67], [12.102, 10.969, 4.672], [11.017, 1.344, 11.368], [0.453, 10.967, 0.95], [1.477, 6.41, 11.19], [3.219, 4.546, 3.305], [12.459, 4.028, 2.951], [8.282, 4.307, 7.993], [6.869, 8.927, 3.719], [8.548, 3.972, 2.966], [6.671, 0.908, 9.344], [6.108, 5.199, 9.707], [1.682, 3.34, 11.968], [11.547, 6.097, 2.184], [3.546, 6.945, 3.442], [6.708, 1.771, 0.701], [5.224, 7.774, 4.907], [7.804, 8.776, 0.418], [0.794, 1.685, 10.532], [10.82, 11.778, 9.849]]}}, "structure_relaxed_by_dft": {"cubic_cell_side_angstrom": 12.47, "positions_angstrom": {"H": [[2.648, 9.626, 11.614], [7.498, 7.948, 11.669], [10.802, 0.465, 7.066], [5.995, 11.245, 11.507], [7.556, 4.736, 12.308], [6.7, 8.512, 9.538], [7.197, 0.713, 12.286], [3.144, 8.828, 8.782], [2.307, 7.315, 4.224], [10.424, 3.642, 5.385], [4.769, 7.505, 0.25], [2.61, 5.124, 8.405], [1.404, 11.677, 8.652], [11.14, 8.948, 0.568], [2.055, 7.805, 6.895], [11.021, 7.078, 8.244]], "N": [[0.841, 4.862, 11.747], [10.898, 5.305, 10.267], [10.897, 8.037, 10.666], [0.18, 4.023, 8.509], [11.464, 0.162, 4.562], [9.919, 4.76, 7.671], [10.119, 6.213, 4.961], [11.168, 6.266, 0.401], [0.537, 1.766, 6.684], [0.765, 6.617, 9.588], [0.467, 11.502, 6.231], [0.897, 7.757, 12.119]], "O": [[7.31, 4.756, 6.763], [5.593, 3.815, 10.448], [5.326, 5.457, 8.347], [4.706, 4.531, 6.03], [4.723, 4.956, 0.175], [3.17, 3.368, 11.297], [5.896, 6.858, 6.148], [7.698, 5.009, 9.346], [3.096, 6.433, 11.145], [5.753, 6.399, 10.711], [5.209, 2.309, 0.18]], "Si": [[10.641, 4.953, 6.074], [0.802, 10.677, 7.716], [5.811, 5.399, 6.807], [11.975, 0.48, 6.18], [8.497, 7.886, 2.409], [11.515, 4.905, 11.856], [1.354, 4.39, 4.801], [11.4, 7.487, 5.062], [8.396, 1.923, 8.164], [8.146, 3.635, 0.651], [10.338, 9.27, 2.905], [4.754, 3.455, 4.767], [10.519, 1.91, 9.111], [4.572, 6.372, 11.835], [6.398, 10.588, 6.946], [1.847, 2.192, 5.552], [0.297, 12.104, 11.494], [11.611, 7.817, 12.247], [1.844, 9.093, 0.294], [5.982, 9.318, 1.736], [3.646, 8.823, 2.021], [10.566, 11.185, 1.552], [1.169, 5.456, 8.328], [9.1, 10.777, 11.973], [10.913, 10.386, 8.163], [6.931, 2.873, 4.252], [8.215, 12.436, 4.184], [1.839, 3.094, 1.878], [2.111, 1.217, 3.32], [6.45, 0.976, 2.934], [4.094, 1.332, 5.757], [8.045, 10.343, 5.234], [10.377, 3.021, 0.282], [10.337, 9.593, 5.284], [9.504, 5.964, 3.331], [7.718, 1.44, 5.946], [4.695, 3.561, 11.777], [4.298, 0.288, 3.642], [10.542, 2.684, 2.613], [10.342, 0.445, 3.273], [3.548, 10.513, 3.756], [1.415, 11.401, 3.164], [2.557, 9.102, 7.438], [7.458, 9.721, 9.106], [4.306, 9.676, 5.932], [12.389, 8.11, 3.002], [0.307, 5.923, 6.231], [9.889, 9.263, 9.921], [10.956, 4.174, 8.975], [5.909, 0.467, 7.179], [7.199, 11.493, 10.64], [0.22, 2.311, 8.301], [11.491, 6.817, 9.615], [12.191, 11.006, 4.729], [11.02, 1.322, 11.302], [0.457, 10.895, 1.058], [1.472, 6.41, 11.169], [3.203, 4.531, 3.295], [12.437, 4.035, 2.913], [8.294, 4.26, 7.986], [6.923, 8.881, 3.802], [8.54, 3.925, 2.945], [6.667, 0.975, 9.382], [6.126, 5.168, 9.721], [1.668, 3.344, 11.969], [11.502, 6.107, 2.134], [3.553, 6.92, 3.489], [6.692, 1.773, 0.725], [5.219, 7.772, 4.957], [7.843, 8.835, 0.343], [0.855, 1.632, 10.516], [10.862, 11.516, 10.248]]}}, "run_times": ["melt and quenches on learned NEPs in LAMMPS, and an anneal on PET-MAD-S 1.6, 6 runs (111 to 114 atoms): 4,731 to 9,011 s each on 4 vCPUs (AMD EPYC).", "r²SCAN+rVV10 relaxation in VASP, 6 runs (111 to 114 atoms): 609 to 2,581 s each on 16 vCPUs (AMD EPYC).", "r²SCAN response to a field in VASP, with no result: 8,087 s on 16 vCPUs (AMD EPYC).", "r²SCAN+rVV10 elastic constants in VASP, 6 runs (111 to 114 atoms): 771 to 1,493 s each on 16 vCPUs (AMD EPYC, Intel Xeon).", "HSE06 levels in VASP, 4 runs (111 to 112 atoms): 106 to 212 s each on 16 vCPUs (AMD EPYC, Intel Xeon).", "r²SCAN optical spectrum in VASP, 4 runs (111 to 112 atoms): 453 to 1,111 s each on 16 vCPUs (AMD EPYC).", "r²SCAN response to a field in VASP, 3 runs (111 to 112 atoms): 1,497 to 3,035 s each on 16 vCPUs (AMD EPYC, Intel Xeon).", "r²SCAN+rVV10 force constants in VASP, 3 runs (111 to 112 atoms): 628 to 1,133 s each on 16 vCPUs (AMD EPYC).", "r²SCAN response to a field in VASP (again, by damped steps, as the Born charges had missed their sum rule), 2 runs (111 to 112 atoms): 3,240 to 5,696 s each on 16 vCPUs (AMD EPYC, Intel Xeon)."]}